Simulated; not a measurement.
{"fragment": "RuOF", "formula": "RuOF", "face": "Ru(0001)", "about": "Part of a network of reactions for the thermal atomic layer deposition of Ru on itself. The slab was cut from the crystal at rev-vdW-DF2's lattice (a = 2.711, c = 4.276 Å), and is 6.4 Å thick, with its lowest 50% of atoms held. In rev-vdW-DF2's tests of this slab with Cl, CO and an adatom, a finer k-mesh than the energies' moved an energy of adsorption by up to 0.01 eV (0.5%), a wider cell (where the site was the same) by 0.01 eV (0.6%), and more held layers by 0.07 eV (3.3%), where the percentages are of those energies' mean size.", "method": "Plane-wave PAW DFT. rev-vdW-DF2 made the structures and vibrations, from starts that learned potentials proposed, and r²SCAN+rVV10, optB88-vdW and RPBE are single points on those structures. optB88-vdW is close kin to rev-vdW-DF2, so their agreement shows little, and RPBE has no dispersion, so it binds large fragments too weakly. A star marks what is adsorbed. Each fragment is alone in its cell on a clean face, where a film that grows is crowded and rough. Energies are electronic, with no zero-point energy unless they say so. The slab is Ru64, with its lowest 32 atoms held, in a cell of 1.02 nm² by 22.5 Å, with a dipole correction. Its k-mesh is 2×2 shifted for structures and 3×3 shifted for energies, which are extrapolated from a Gaussian smearing of 0.2 eV. Each energy had a search for lower electronic states. rev-vdW-DF2's also tested for a magnet, and the other methods have spin only where it found one. Free molecules and solids were relaxed in rev-vdW-DF2 too, in cells and meshes of their own, and each method has one cutoff for them and the slab. Atoms count as bonded within 1.22 times the sum of their covalent radii plus 0.1 Å, and hollows of different stacking aren't told apart. Wavenumbers are with the slab held still, so by the reduced mass the stretch of a bond to one of its atoms is too low, by up to about half where that atom is much the lighter.", "search": "The learned potential PET-MAD relaxed 112 starts, which were made by docking it at random sites. It then tried 64 changes to the lowest. Another learned potential relaxed 144 more starts. DFT relaxed 5 of the proposed structures.", "known_errors": ["Against 9 binding energies of H, O and small molecules on Ru, Rh and Ir, derived from measurements, the mean absolute error was 0.33 eV (29% of the mean size) in rev-vdW-DF2, 0.49 (43%) in r²SCAN+rVV10, 0.33 (29%) in optB88-vdW and 0.29 (25%) in RPBE. In rev-vdW-DF2, all of them were too strong. RPBE's error is mostly that of NH₃ and two alkanes, which it binds too weakly or not at all. In rev-vdW-DF2, 7 differences between them of over 0.2 eV (0.61 on average) were 25% off, and 100% had the right sign. So rev-vdW-DF2 missed our pass mark (0.2 eV and 25%, with differences under 50% off and 85% right in sign). Trends between faces are barely tested. No measured case had a halogen, a precursor or a large ligand, or was on Mo or a compound.", "In all 26 whole reactions that were checked against tabulated enthalpies (of metal halides, carbonyls and RuO₄), all four methods put the way from the gaseous precursor to the film too far uphill, by a mean 1.6 to 1.9 eV a molecule (47% to 57% of the mean size). Their spread doesn't show this error, and how it's shared among the steps is unknown.", "A random 75 early fragments were searched again, about three times as hard and from another seed. In rev-vdW-DF2 that found a state over 0.1 eV lower (3% of a mean formation energy) in 6 of them, by at most 0.8 eV. The larger ones among them had had about 50 to 65 starts on PET-MAD, where later ones have 112."], "first_starts_that_became_something_else_on_PET-MAD": {"RuO* + F*": 12, "RuF* + O*": 2}, "adsorption_energy_eV": {"reaction": "RuOF(g) → RuOF*", "unpaired_electrons_in_the_gas": 1, "rev-vdW-DF2": -4.97, "r²SCAN+rVV10": -5.29, "optB88-vdW": -4.9, "RPBE": -3.94, "range": "1.35 eV, 28% of their mean size (0.39 eV without RPBE)", "signs": "agree"}, "formation_energy_eV": {"reaction": "Ru(solid) + HF(g) + H2O(g) → RuOF* + 1.5 H2(g)", "rev-vdW-DF2": 0.42, "r²SCAN+rVV10": 0.35, "optB88-vdW": 0.22, "RPBE": 0.77, "range": "0.55 eV, 125% of their mean size (0.20 eV without RPBE)", "signs": "agree"}, "desorption": {"about": "Whole, by detailed balance with an ideal gas, assuming that every collision sticks with no barrier, on 15 sites a nm². It may react sooner. The adsorbate's atoms vibrate harmonically on a rigid slab, with imaginary modes and those under 50 cm⁻¹ raised to that, which understates the entropy of what is loosely bound.", "°C": [200, 300, 400], "rev-vdW-DF2_zero_point_change_on_adsorbing_eV": 0.04, "free_energy_of_adsorption_at_10_Pa_eV": {"rev-vdW-DF2": [-3.6, -3.33, -3.06], "r²SCAN+rVV10": [-3.92, -3.65, -3.38], "optB88-vdW": [-3.53, -3.26, -2.99], "RPBE": [-2.57, -2.29, -2.03]}, "log10_rate_constant_per_s": {"rev-vdW-DF2": [-34.5, -25.5, -19.1], "r²SCAN+rVV10": [-37.9, -28.3, -21.5], "optB88-vdW": [-33.8, -24.9, -18.6], "RPBE": [-23.5, -16.4, -11.4], "range": [14.4, 11.9, 10.1], "range_without_RPBE": [4.1, 3.4, 2.9]}}, "in_rev-vdW-DF2": {"bonded": "Ru to 3 Ru; O to 1 Ru", "bonds_to_the_slab_Å": {"Ru1–Ru(s)": [2.39, 2.39, 2.78], "O3–Ru(s)": [1.96]}, "own_bonds_Å": {"Ru1–F2": 1.87, "Ru1–O3": 1.83}, "bader_charge_e": -0.54, "bader_charges_e": {"Ru1": 0.82, "F2": -0.58, "O3": -0.78}, "work_function_eV": {"clean": 5.3, "with_it": 5.69}, "d_band_centre_of_the_bonded_atoms_when_clean_eV": -1.46, "largest_move_of_a_slab_atom_Å": 0.15, "wavenumbers_cm-1": "82 84 108 116 186 192 417 592 654", "poses_and_their_eV_above_it_on_the_structures_mesh": [["Ru to 3 Ru; O to 1 Ru", 0.0], ["Ru to 3 Ru; O to 2 Ru", 0.03], ["Ru to 3 Ru; F to 1 Ru; O to 1 Ru", 0.11], ["Ru to 3 Ru; F to 1 Ru; O to 2 Ru", 0.24], ["Ru to 3 Ru; O to 3 Ru", 0.28]], "structure_Å": "Ru1 0.00 0.00 1.92; F2 0.02 -1.34 3.23; O3 0.00 1.82 2.01; Ru(s) -1.46 -0.43 0.08; Ru(s) 0.00 2.07 0.06; Ru(s) 1.46 -0.42 0.07"}, "doubts": ["Some of these results are doubtful; see the notes after them."], "notes_on_the_results": {"doubts": ["Each method takes the free molecule at its own lowest spin, with 1 unpaired electron in rev-vdW-DF2, but 3 in r²SCAN+rVV10. On the surface they all began from rev-vdW-DF2's spin, so one that favours another may bind it too weakly, by up to several tenths of an eV."]}, "run_times": ["a search for a fragment's poses with the learned potential PET-MAD (67 atoms): 447 s on 16 vCPUs (AMD EPYC).", "relaxations with a learned potential, and not DFT (67 atoms): 13 s on one shared H100.", "rev-vdW-DF2 relaxation of a slab, 6 runs (64 to 67 atoms): 29 to 147 s each on 16 vCPUs (AMD EPYC).", "rev-vdW-DF2 single point on a slab, with a search for lower electronic states, 4 runs (64 to 67 atoms): 16 to 427 s each on 16 vCPUs (AMD EPYC).", "r²SCAN+rVV10 single point on a slab, with a search for lower electronic states, 2 runs (64 to 67 atoms): 130 to 143 s each on 16 vCPUs (AMD EPYC).", "optB88-vdW single point on a slab, with a search for lower electronic states, 2 runs (64 to 67 atoms): 32 to 61 s each on 16 vCPUs (AMD EPYC).", "RPBE single point on a slab, with a search for lower electronic states, 2 runs (64 to 67 atoms): 24 to 54 s each on 16 vCPUs (AMD EPYC).", "rev-vdW-DF2 force constants of an adsorbate by finite differences in the DFT code (67 atoms): 283 s on 16 vCPUs (AMD EPYC)."]}